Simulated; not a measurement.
{"formula": "Ca2YSbO6", "space_group": "R3", "property": "spontaneous polarisation and its reversal", "method": {"name": "r²SCAN, by the Berry phase along a path from a relaxed non-polar structure, at 0 K", "program": "The DFT code, with our own scripts for that structure, the path, the branch and the barrier", "known_error": "In our tests on 22 ferroelectric phases, the polarisation at 0 K was typically 28% from the one measured at finite temperature and usually too high, by half or more in all five with barriers under 5 meV per atom. At worst it was 6.6 times the measured one in SrBi₂Ta₂O₉ and 3.5 times in Sn₂P₂S₆, or 1.9 and 2.3 times other published values, which we took up only after seeing those misses. No measurement tests the barrier or the field."}, "notes": ["The polarisation is the change from the reference, a non-polar structure halfway to the reversed crystal, on the one branch that the Berry phase follows over 6 points of a path from there to the crystal, which are interpolated and not relaxed. It is the charge that this route carries, and one that moves other atoms, or turns whole molecules, can give another size or the opposite sign.", "The reference was relaxed with its symmetry held, and is given with its own axes, origin and order of sites.", "The shifts of the crystal's sites run from the reference to the crystal, and are measured from the mean of the O atoms.", "The ideal field comes from the path's steepest slope of the energy against the polarisation, with the whole crystal turning over at once. Real crystals switch at far lower fields, by moving the walls between domains, if they don't break down first.", "References were sought only in the crystal's primitive cell. An antipolar order that needs a larger cell wasn't tried, and could lie far lower, even below the crystal.", "The values leave out spin–orbit coupling.", "The remaining notes are on the crystal's structure and ground state.", "The gap in r²SCAN is typically 20 to 30% too narrow, by our tests."], "caution": "Some of these results are doubtful; see the notes after them.", "values": {"spontaneous_polarisation_μC_per_cm2": 40.5, "switching_barrier_upper_bound_meV_per_atom": 10.3, "polar_well_depth_upper_bound_meV_per_atom": 3.8, "ideal_switching_field_upper_bound_MV_per_cm": 11.0, "its_components_along_the_axes_μC_per_cm2": {"c": 40.5}, "quanta_between_branches_μC_per_cm2": {"c": 172}, "shifts_along_the_polarisation_Å": {"Ca1": 0.84, "Ca2": 0.23, "Y": 0.2, "Sb": 0.11, "O1": -0.07, "O2": 0.07}, "reference_band_gap_eV": 4.79, "reference_energy_above_the_crystal_meV_per_atom": 3.8, "reference_structure": {"space_group": "R-3", "cell": {"a": 5.765, "c": 13.952}, "sites": [["Ca", "6c", 0, 0, 0.2702], ["Y", "3a", 0, 0, 0], ["Sb", "3b", 0, 0, 0.5], ["O", "18f", 0.0331, 0.416, 0.2506]]}}, "structure": {"cell": {"a": 5.688, "c": 14.411}, "sites": [["Ca", "3a", 0, 0, 0], ["Ca", "3a", 0, 0, 0.4979], ["Y", "3a", 0, 0, 0.2253], ["Sb", "3a", 0, 0, 0.7195], ["O", "9b", 0.0085, 0.4051, 0.4576], ["O", "9b", 0.0816, 0.711, 0.2993]], "relaxed_in": "r²SCAN", "starting_structure": "a calculated one from the Alexandria database"}, "ground_state": {"method": "r²SCAN", "program": "dft", "energy_above_hull_meV_per_atom": 22, "magnetic_order": "none"}, "notes_on_the_results": {"notes": ["The path has a hump, 46% of the way from the crystal to the reference. It may be far smaller or absent on a better path, and another route could be easier. Without the hump, the barrier would be the reference's own height.", "The path has a gap at every point that was calculated.", "The search went on to far references, which take a large shear, or a shift of over 1.2 Å for some atom or 0.56 Å as a root mean square. Their paths' values are printed only for comparison, since a real crystal may well not switch by so long a route.", "A far one, in space group P-1, lies 482 meV per atom above the crystal. Its unrelaxed path's barrier is 714 meV per atom, and it carries 131 μC/cm².", "The remaining notes are on the crystal's structure and ground state.", "The crystal lies 22 meV per atom above another structure of this formula, one from our own calculations in space group P2_1/c."]}, "run_times": {"this_property": ["r²SCAN relaxation (10 atoms, 4×4×4 k-mesh, 7 steps): 12 s on 4 vCPUs (Intel Xeon).", "r²SCAN relaxation, 2 runs (10 atoms): 8 s (150 k-points, 2 steps) and 11 s (4×4×4 k-mesh, 12 steps) on 16 vCPUs (AMD EPYC).", "r²SCAN single point (10 atoms, 7×7×7 k-mesh): 13 s on 4 vCPUs (Intel Xeon).", "r²SCAN single point (10 atoms, 294 k-points): 12 s on 16 vCPUs (AMD EPYC).", "r²SCAN single point with band energies, 3 runs (10 atoms): from 12 s (180 k-points, bands at 29 k-points) to 19 s (4×4×4 k-mesh, bands at 81 k-points) on 4 vCPUs, summing to 46 s.", "r²SCAN single point with band energies (10 atoms, 180 k-points, bands at 455 k-points): 10 s on 16 vCPUs (AMD EPYC).", "r²SCAN single point with Berry-phase polarisation, 7 runs (10 atoms): from 8 s (5×5×5 k-mesh) to 29 s (8×8×8 k-mesh) on 4 vCPUs (Intel Xeon), summing to 87 s.", "r²SCAN single point with Berry-phase polarisation, 10 runs (10 atoms, 8×8×8 k-mesh): 13 to 22 s each on 16 vCPUs, summing to 3.1 min.", "Together these used 71 vCPU-minutes."]}}